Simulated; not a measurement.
{"title": "Selective deposition: the packing of a layer of SiMe₂Cl₂ [dichlorodimethylsilane] on amorphous SiO₂ with 4.1 OH per nm²", "series": [{"series": "Selective deposition: a layer of SiMe₂Cl₂ [dichlorodimethylsilane] on each surface", "what_changes": "the surface"}, {"series": "Selective deposition: a layer of each inhibitor on amorphous SiO₂ with 4.1 OH per nm²", "what_changes": "the inhibitor"}], "layer": "a layer of SiC₂H₆Cl from SiMe₂Cl₂, held by Si–O bonds, in place of some of the face's H", "equation": "SiMe₂Cl₂ + H* → SiC₂H₆Cl* + HCl", "notation": "A star marks what is bound to the surface.", "method": {"slab": "The slab was cut from a glass that the learned potential PET-MAD-S 1.6 quenched from the melt, and that r²SCAN+rVV10 relaxed to zero stress. Its lower part is held, and the cut bonds there are capped with H or OH. That potential chose which silanols to condense, and annealed the top, and r²SCAN+rVV10 then chose among several forms. For this record DFT relaxed all but the 34 held atoms of the slab's 101 (Si₂₉H₁₂O₆₀), in a periodic cell of 12.05 by 12.04 Å at 91° (1.45 nm²) that is 27.5 Å high.", "dft": "Plane-wave PAW DFT, with a cutoff of 540 eV (around which the plane waves fade out), the Γ point alone, Gaussian smearing of 0.01 eV and a dipole correction. Each gas is one molecule in a box, at the same cutoff. Structures were converged on r²SCAN+rVV10's own forces, nearly always to 0.04 eV/Å, and to 0.1 unless a doubt says otherwise, by our optimiser, in which a learned potential only chooses the next point. Each energy is then a single point with a search for lower electronic states, magnetic ones included. The values in HSE06-D3(BJ), optB88-vdW, rev-vdW-DF2 and ωB97M-V are such single points on r²SCAN+rVV10's structures, and not those methods' own minima or saddles.", "form": "Its form is the product of a first reaction on the clean face: exchange of its Cl with the face's O–H.", "search": "Molecules were added one at a time, from 405 starts in all, which the potential PET-MAD (PET-MAD-S 1.6, learned from r²SCAN without spin), with D3(BJ) added, relaxed and ranked. In that search each took the lowest site that was left, and the earlier ones kept theirs, though DFT may have preferred other sites at each coverage. The best were also annealed from 450 K with a second learned potential. At each listed coverage DFT took a few steps from the best few of each search, and relaxed the lowest. A lower packing may exist.", "warnings": "The optimiser's points go through the program's interface for dynamics, which can warn of a trajectory's energy whenever the search jumps to an unrelated structure. A real change of electronic state at a given structure shows against its single point, and is then listed as a doubt."}, "known_errors": ["This method's transition states missed our check against measurements: r²SCAN+rVV10 put 18 of 19, mostly of small molecules on silicon and metals, lower against the gas than experiments do, and was off by 0.38 eV on average (76% of their mean size, or 3.7 decades in a rate at 250 °C), and rev-vdW-DF2 by 0.30 eV (59%). A second check judged r²SCAN+rVV10's mean errors by pass marks that we fixed beforehand. Its measurements are mostly of small molecules, and its desorptions mostly of weakly bound ones, near 200 K. The 55 free-energy barriers to desorption from metals were 22% off, mostly too high, which passes, but is no better than guessing one value for all (rev-vdW-DF2 was 30% off, mostly too low, and misses). Without Au and Ag r²SCAN+rVV10's error is 32%, which would miss. The 31 on bare oxides and graphite were 18% off, which passes (rev-vdW-DF2 was 29% off, and misses). The 20 prefactors of desorption were 1.5 decades off, mostly too high, which only just passes, but is no better than guessing one value for all. The 16 free-energy barriers to a first reaction on metals were 26% off, mostly too low, which misses (rev-vdW-DF2 was 26% off, mostly too low, and misses). The 14 free-energy barriers to a layer's decomposition on metals were 51% off, mostly too high, which misses, and is no better than guessing one value for all (rev-vdW-DF2 was 50% off, and misses). The worst was four times too high, in a perfect layer that left its fragments no free site, and 3 more layers gave no value. The 10 chances that a precursor reacts at a collision were 4.2 decades off, too high in 8, which misses, and is no better than guessing one value for all (rev-vdW-DF2 was 4.0 decades off, too high in 8, and misses). About half of those references are our estimates from the dose that saturates a face, whereas the calculation is for its best site. The 12 chances that H₂ or CH₄ reacts at a collision with a metal were 1.6 decades off, too high in 12, which passes (rev-vdW-DF2 was 1.0 decades off, too high in 10, and passes). The 43 full layers' densities were 27% off, which misses. On metals the outcome was right for 42 of 43 molecules that react on heating, and 18 of 27 that leave whole, which misses. Another 5 of its slowest cases hadn't ended. No rate was checked for a precursor of Mo, Ru or Hf, on a native oxide, or for any precursor on a layer.", "Of 30 random early layers that were searched again, twice as hard and from another seed, 28 (nine on conductors) were compared in r²SCAN+rVV10, as the other two had since been given another form. The full layer's count changed in 10 (36%), by one molecule in seven and by two in three, so its density is rough. At the same coverage the mean energy of adding moved by 0.05 eV on average (4% of its mean size), either way. The first molecule's moved by over 0.1 eV in five, and by 0.69 eV (32%) at most.", "This is one patch of 1.5 nm² of one glass, whose sites differ from each other and from other patches'. It has strained small rings, and hollows about 5 Å deep.", "Every molecule takes one form, that of the first on the clean face, and counts only if it lies about as close to the face as that. Later reactions, such as further bonds to the face or cross-links, are left out, as are the barriers to adding each molecule. The cell holds a whole number of molecules, so the density comes in steps of 0.69 per nm². A real layer has disorder and gaps that so small a cell can't show.", "Energies are electronic ones, extrapolated to no smearing, with no zero-point, thermal or entropy terms and no spin–orbit coupling. They hold for this slab and coverage, and the slab's size wasn't varied for this case.", "These are calculated steps on ideal slabs, and no forecast of whether or where a film grows, even where the methods agree. A rule that we built on such steps called 22 of 50 published cases of selective deposition rightly (44%), where always saying “no selectivity” gets 25.", "The SiO₂ slab isn't in its lowest form. The values here count from the slab as it was prepared, unless they say otherwise."], "coverages": {"about": "An energy of adding is the equation's, for each molecule that was added since the row before, and is negative where that is favourable. Heights are those of each molecule's top atom above the clean face's four highest heavy atoms. The hidden share and the widest opening (a circle's diameter) are of the molecules' van der Waals spheres, seen from straight above. The spacing is the mean distance to the nearest molecule's foot. Charges are Bader's, for each molecule's largest fragment. All but the energies are r²SCAN+rVV10's.", "in_order": [{"molecules": 0, "per_nm2": 0.0, "protons_on_the_face": {"O–H": 6}, "dipole_e_Å": -0.49, "levels_from_the_vacuum_eV": {"highest_filled": -8.16, "lowest_empty": -1.93}}, {"molecules": 1, "per_nm2": 0.7, "energy_of_adding_eV": {"r²SCAN+rVV10": -0.58, "rev-vdW-DF2": -0.55, "optB88-vdW": -0.71, "HSE06-D3(BJ)": -0.67, "ωB97M-V": -0.62}, "bonds_to_the_face": {"Si–O": {"for_each_molecule": 1.0, "mean_Å": 1.62}}, "heights_Å": [2.9], "spacing_Å": 12.0, "hidden_share": 0.2, "widest_opening_Å": 10.1, "charge_e": 0.89, "protons_on_the_face": {"O–H": 5}, "dipole_e_Å": -0.3, "levels_from_the_vacuum_eV": {"highest_filled": -7.83, "lowest_empty": -1.67}}, {"molecules": 2, "per_nm2": 1.4, "bonds_to_the_face": {"Si–O": {"for_each_molecule": 1.0, "mean_Å": 1.63}}, "heights_Å": [2.5, 2.9], "spacing_Å": 6.9, "hidden_share": 0.38, "widest_opening_Å": 6.2, "charge_e": 0.88, "protons_on_the_face": {"O–H": 4}, "dipole_e_Å": -0.17, "levels_from_the_vacuum_eV": {"highest_filled": -7.17, "lowest_empty": -1.52}}, {"molecules": 3, "per_nm2": 2.1, "bonds_to_the_face": {"Si–O": {"for_each_molecule": 1.0, "mean_Å": 1.65}}, "heights_Å": [2.5, 2.8, 3.6], "spacing_Å": 5.2, "hidden_share": 0.58, "widest_opening_Å": 5.2, "charge_e": 0.87, "protons_on_the_face": {"O–H": 3}, "dipole_e_Å": -0.37, "levels_from_the_vacuum_eV": {"highest_filled": -7.35, "lowest_empty": -1.75}}, {"molecules": 4, "per_nm2": 2.8, "is": "the full layer", "bonds_to_the_face": {"Si–O": {"for_each_molecule": 1.0, "mean_Å": 1.64}}, "heights_Å": [2.4, 3.0, 3.4, 3.5], "spacing_Å": 4.9, "hidden_share": 0.78, "widest_opening_Å": 2.3, "charge_e": 0.86, "protons_on_the_face": {"O–H": 2}, "dipole_e_Å": 0.11, "levels_from_the_vacuum_eV": {"highest_filled": -7.09, "lowest_empty": -1.19}}, {"molecules": 5, "per_nm2": 3.4, "is": "one more than the full layer", "bonds_to_the_face": {"Si–O": {"for_each_molecule": 1.0, "mean_Å": 1.65}}, "heights_Å": [0.8, 2.9, 2.9, 3.4, 4.0], "spacing_Å": 4.3, "hidden_share": 0.91, "widest_opening_Å": 1.8, "charge_e": 0.86, "protons_on_the_face": {"O–H": 1}, "dipole_e_Å": -0.18, "levels_from_the_vacuum_eV": {"highest_filled": -7.07, "lowest_empty": -1.5}}]}, "full_layer": {"criterion": "By our own criterion the layer is full once further molecules would each gain over 0.7 eV less than the first, on average. That includes 0.2 eV, as its first molecule lies deeper than in the separate calculation on the clean face. The rest is the least limit that we use.", "molecules": 4, "per_nm2": 2.8, "count_by_each_method_among_the_listed_coverages": {"r²SCAN+rVV10": 4, "rev-vdW-DF2": 4, "optB88-vdW": 4, "HSE06-D3(BJ)": 4, "ωB97M-V": 5}}, "values": [{"quantity": "the energy of adding the first molecule", "eV": {"r²SCAN+rVV10": -0.58, "rev-vdW-DF2": -0.55, "optB88-vdW": -0.71, "HSE06-D3(BJ)": -0.67, "ωB97M-V": -0.62}, "agreement": "The slab's 5 methods with dispersion agree on the sign, and span 0.16 eV, or 28% of r²SCAN+rVV10's value."}, {"quantity": "the mean energy of adding a molecule, up to the full layer", "eV": {"r²SCAN+rVV10": -0.35, "rev-vdW-DF2": -0.28, "optB88-vdW": -0.48, "HSE06-D3(BJ)": -0.41, "ωB97M-V": -0.45}, "agreement": "The slab's 5 methods with dispersion agree on the sign, and span 0.20 eV, or 57% of r²SCAN+rVV10's value."}], "structure": {"about": "The full layer as r²SCAN+rVV10 relaxed it, in Å, without the hydrogens on carbon. The vacuum lies along +z.", "cell_in_the_plane": [[12.05, 0.0], [-0.18, 12.04]], "molecules": ["Si 5.67 5.61 15.87; C 4.68 4.58 14.71; C 5.53 5.18 17.66; Cl 4.91 7.54 15.66", "Si 11.75 5.16 17.41; C 13.37 4.35 17.76; C 11.51 6.77 18.27; Cl 10.14 3.95 17.95", "Si 12.12 0.31 16.92; C 11.96 1.03 18.60; C 11.96 -1.53 16.99; Cl 14.01 0.79 16.19", "Si 7.25 10.27 16.85; C 5.66 10.34 17.79; C 8.26 8.74 17.08; Cl 8.38 11.82 17.66"], "atoms_of_the_face_that_they_are_bonded_to": "O 7.05 10.55 15.24; O 11.07 0.96 15.85; O 7.27 5.74 15.50; O 11.61 5.30 15.78"}, "notes_on_the_results": {"doubts": ["By r²SCAN+rVV10 this form wouldn't be taken up in 100 s at 100 Pa and then stay for a second, between 100 and 300 °C, so the layer may not form."]}, "run_times": ["search for a layer's packing with the learned potential PET-MAD and D3(BJ), 6 runs (111 to 161 atoms): 327 to 546 s each on 32 vCPUs (AMD EPYC).", "r²SCAN+rVV10 relaxation, with the learned potential PET-MAD choosing the steps, 3 runs (101 to 128 atoms): 23 to 86 s each on 16 vCPUs (AMD EPYC).", "r²SCAN+rVV10 single point, with a search for lower electronic states, 8 runs (101 to 146 atoms): 44 to 153 s each on 16 vCPUs (AMD EPYC, Intel Xeon).", "anneals by molecular dynamics, and relaxations with a learned potential, and not DFT, 5 runs (110 to 146 atoms): 29 to 116 s each on one shared H100.", "r²SCAN+rVV10 start of a relaxation, with the learned potential PET-MAD choosing the steps, 25 runs (110 to 146 atoms): 42 to 176 s each on 16 vCPUs (AMD EPYC, Intel Xeon).", "r²SCAN+rVV10 relaxation of a molecule in the DFT code, with the learned potential PET-MAD choosing the steps, 2 runs (2 to 11 atoms): 41 to 74 s each on 8 vCPUs (Intel Xeon).", "r²SCAN+rVV10 single point of a molecule in the DFT code, with a search for lower electronic states, 2 runs (2 to 11 atoms): 26 to 52 s each on 8 vCPUs (Intel Xeon).", "search for a layer's weakest molecule with the learned potential PET-MAD and D3(BJ) (141 atoms): 118 s on 16 vCPUs (AMD EPYC).", "rev-vdW-DF2 single point, with a search for lower electronic states, 7 runs (101 to 146 atoms): 35 to 157 s each on 16 vCPUs (AMD EPYC, Intel Xeon).", "optB88-vdW single point, with a search for lower electronic states, 7 runs (101 to 146 atoms): 28 to 141 s each on 16 vCPUs (AMD EPYC, Intel Xeon).", "HSE06-D3(BJ) single point, with a search for lower electronic states (101 atoms): 16 s on one H200.", "ωB97M-V single point, with a search for lower electronic states (101 atoms): 29 s on one H200.", "HSE06-D3(BJ) single point, with a search for lower electronic states, 6 runs (110 to 146 atoms): 188 to 513 s each on 16 vCPUs (AMD EPYC, Intel Xeon).", "ωB97M-V single point, with a search for lower electronic states, 6 runs (110 to 146 atoms): 522 to 1,654 s each on 16 vCPUs (AMD EPYC, Intel Xeon).", "rev-vdW-DF2 single point of a molecule in the DFT code, with a search for lower electronic states, 2 runs (2 to 11 atoms): 14 to 67 s each on 8 vCPUs (AMD EPYC, Intel Xeon).", "optB88-vdW single point of a molecule in the DFT code, with a search for lower electronic states, 2 runs (2 to 11 atoms): 14 to 37 s each on 8 vCPUs (AMD EPYC, Intel Xeon).", "HSE06-D3(BJ) single point of a molecule in the DFT code, with a search for lower electronic states, 2 runs (2 to 11 atoms): 14 to 89 s each on 8 vCPUs (AMD EPYC, Intel Xeon).", "ωB97M-V single point of a molecule in the DFT code, with a search for lower electronic states, 2 runs (2 to 11 atoms): 31 to 314 s each on 8 vCPUs (AMD EPYC, Intel Xeon)."]}